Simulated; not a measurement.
{"formula": "C6H16Br4N2Pb", "space_group": "P2_1/c", "property": "band gap under pressure", "method": {"name": "r²SCAN+rVV10, from cells of slightly less and more volume with the shape and atoms relaxed, at 0 K", "program": "dft", "known_error": "In our tests of r²SCAN on nine mostly stiff crystals without moments, the gap's dE/d ln V was on average 1.0 eV from the measured one and its dE/dP 7 meV per GPa, though a soft crystal's error per GPa can be many times that."}, "notes": ["Its molecules, chains or layers are only weakly bound to one another, so the modulus, and any slope per GPa, is rough.", "The slopes leave out spin–orbit coupling, which can change them.", "The remaining notes are on the crystal's structure and ground state.", "Without spin–orbit coupling, the gap in r²SCAN+rVV10 of a halide of Tl or Pb is typically about 10% too narrow.", "With spin–orbit coupling a gap in r²SCAN+rVV10 is usually too narrow, so it needn't be nearer the real one than the gap without."], "caution": "Some of these results are doubtful; see the notes after them.", "structure": {"cell": {"a": 12.069, "b": 7.738, "c": 8.389, "beta": 105.53}, "sites": [["N", "4e", 0.2146, 0.0053, 0.6688], ["H", "4e", 0.1426, 0.5479, 0.0897], ["H", "4e", 0.2023, 0.4792, 0.2853], ["H", "4e", 0.2245, 0.1288, 0.6259], ["H", "4e", 0.3055, 0.732, 0.2195], ["H", "4e", 0.3503, 0.0245, 0.4593], ["H", "4e", 0.4185, 0.6864, 0.0113], ["H", "4e", 0.4297, 0.1235, 0.7529], ["H", "4e", 0.5022, 0.5836, 0.3087], ["Pb", "2a", 0, 0, 0], ["C", "4e", 0.3164, 0.6021, 0.1785], ["C", "4e", 0.3817, 0.5731, 0.0531], ["C", "4e", 0.4305, 0.5143, 0.2295], ["Br", "4e", 0.0513, 0.6837, 0.827], ["Br", "4e", 0.2512, 0.0879, 0.0683]], "relaxed_in": "r²SCAN+rVV10", "starting_structure": "a measured one from the Crystallography Open Database"}, "values": {"gap_slope_with_pressure_meV_per_GPa": -43.7, "gap_slope_with_log_volume_eV": 0.62, "least_direct_gap_slope_with_log_volume_eV": 0.62, "hydrostatic_bulk_modulus_GPa": 14.2}, "ground_state": {"method": "r²SCAN+rVV10", "program": "dft", "energy_above_hull_meV_per_atom": 137, "band_gap_eV": 2.94, "band_gap_with_spin_orbit_eV": 2.2, "magnetic_order": "none"}, "notes_on_the_results": {"notes": ["With 2% less and more volume (steps of 0.02 in ln V), and the shape and atoms relaxed, the pressure changes by +0.30 and −0.27 GPa, which is a bulk modulus of 14.2 GPa. Each 1% of volume changes a by 0.50%, b by 0.44% and c by 0.17%, and the angles too.", "The r²SCAN+rVV10 gap changes by −13 meV when squeezed and by +12 meV when stretched, so dE/d ln V is 0.62 eV and dE/dP is −43.7 meV per GPa.", "The gap stays direct, so the least direct gap has nearly the same slope.", "A slope of under 1 eV in the volume is within the method's error, so even its sign is unsure."]}, "run_times": {"this_property": ["r²SCAN+rVV10 relaxation in a fixed cell, 9 runs (58 atoms, 60 k-points): from 12 s (1 step) to 65 s (8 steps) on 16 vCPUs (AMD EPYC), summing to 6.4 min.", "r²SCAN+rVV10 single point with band energies, 3 runs (58 atoms, 12 k-points): from 12 s (bands at 21 k-points) to 15 s (bands at 22 k-points) on 16 vCPUs (AMD EPYC), summing to 41 s.", "Together these used 1.9 vCPU-hours."]}}